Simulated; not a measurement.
{"formula": "V6PdGe", "space_group": "Pm-3", "property": "electric field gradients and quadrupole couplings", "method": {"name": "r²SCAN", "program": "our DFT code", "known_error": "In our tests on 74 crystals, none a known magnet or with a U, 83 quadrupole couplings lay typically 10% from the measured ones, but small ones can be far off, and in four salts with nearly degenerate d orbitals Fe's Mössbauer splittings were mostly 1.6 to 3 times too large."}, "notes": ["The gradients are for atoms at rest. Vzz is the tensor's principal value of largest size. A coupling is the size of eQVzz/h, for the isotope's tabulated quadrupole moment Q (Stone, IAEA, INDC(NDS)-0833, 2021).", "The gradient at Pd is what is left of large parts that cancel. In our repeats of gradients over 0.3 × 10²¹ V/m² that passed our other checks, our DFT code's and VASP's sizes differed by over a quarter at 3 of 36 sites of Pd and 12 of 55 of Pt.", "The gradients are those of the magnetic state, whose order, uneven filling of the orbitals or slight distortion can give a site a gradient or an asymmetry that the structure's symmetry forbids. Where it makes a site's atoms differ, the largest is given. An NQR line leaves out the hyperfine field of that order, which would split it.", "The remaining notes are on the crystal's structure and ground state.", "r²SCAN can give a metal moments that are too large, or that the real one lacks, and can choose the wrong order."], "caution": "Some of these results are doubtful; see the notes after them.", "values": {"sites": {"V": {"Vzz_1e21_V_per_m2": -1.92, "asymmetry": 0.84, "Vzz_axis": "at 88° to its shortest bond (to V)", "isotope": "51V", "quadrupole_coupling_size_MHz": 2.41, "highest_NQR_line_MHz": 0.477}, "Pd": {"Vzz_1e21_V_per_m2": 1.61, "asymmetry": 0.0, "isotope": "105Pd", "quadrupole_coupling_size_MHz": 25.7, "highest_NQR_line_MHz": 7.7}, "Ge": {"Vzz_1e21_V_per_m2": 0.75, "asymmetry": 0.0, "isotope": "73Ge", "quadrupole_coupling_size_MHz": 3.56, "highest_NQR_line_MHz": 0.594}}}, "structure": {"cell": {"a": 4.789}, "sites": [["V", "6f", 0.2507, 0, 0.5], ["Pd", "1a", 0, 0, 0], ["Ge", "1b", 0.5, 0.5, 0.5]], "relaxed_in": "r²SCAN", "starting_structure": "a calculated one, made by putting other elements into a structure from the Materials Project or the Crystallography Open Database and relaxing it with the learned potential PET-OMat"}, "ground_state": {"method": "r²SCAN", "program": "our DFT code", "energy_above_hull_meV_per_atom": 28, "magnetic_order": "antiferromagnetic"}, "notes_on_the_results": {"notes": ["By Löwdin's projections, V's d orbitals hold 3.99 electrons, and dxy + dx²−y² − (dxz + dyz)/2 − dz² is +0.13, with z along the axis of Vzz. These counts move charge from anions to cations, so they compare only between sites with like neighbours, and to about 0.03 electron. A positive imbalance makes Vzz more positive, but uneven p orbitals, which aren't counted, often outweigh it.", "At Pd and Ge, a coarser mesh of k-points may change the gradient by up to a quarter, or by 0.04 × 10²¹ V/m² where it is small.", "Where the asymmetry is near 1, Vzz's sign and axis say little.", "The remaining notes are on the crystal's structure and ground state.", "In its magnetic order, a distortion strains the crystal by up to 0.7% and shifts atoms by up to 0.02 Å, which is averaged out in the structure that is given."]}, "run_times": {"this_property": ["Our DFT code, r²SCAN single point with electric field gradients, 2 runs (8 atoms, spin-polarised): 1.9 min (2,000 k-points) and 3.8 min (3,456 k-points) on 16 vCPUs (AMD EPYC).", "Our DFT code, r²SCAN single point (8 atoms, 864 k-points, spin-polarised): 61 s on 16 vCPUs (AMD EPYC).", "Together these used 1.8 vCPU-hours."]}}